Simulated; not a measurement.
{"formula": "Ba2MnUTe5", "space_group": "Cmc2_1", "property": "magnetic ground state among collinear orders", "method": {"name": "r²SCAN+rVV10", "program": "dft", "known_error": "On compounds of Ce, Yb and the actinides in our tests, it told rightly whether a magnet has a net moment or is an antiferromagnet in 29 of 41, and gave moments to 30 of 43 that have no magnetic order. Its competing phases and elements may have used any of our builds. Put on one zero, their energies agreed within 0.13 meV per atom in nine of ten, but about one magnetic run in fifty ended in another state."}, "notes": ["The moments are spins alone, and a site's is that within a sphere whose radius is about 0.4 of its atom's shortest bond.", "A label such as Te1 counts that element's sites, in the structure's order.", "The values with spin–orbit coupling rest on a further run, with no atom moved and the spins started along c. All the others leave it out. A small change in an actinide's spin doesn't show that the coupling matters little.", "A partly filled 5f shell has several states in r²SCAN, and a calculation can end in one that is up to 0.1 eV per atom above the lowest, with another gap and another ranking of the magnetic orders.", "The moments on uranium are the spins alone, without the orbital moment, which opposes the spin and is usually as large or larger. The real moments on uranium, and their order, may be quite different, or they may vanish."], "caution": "Some of these results are doubtful; see the notes after them.", "values": {"magnetic_order": "ferromagnetic", "kind_of_order_is_decided_in_this_method": true, "net_moment_μB_per_formula_unit": 7.0, "magnetisation_T": 0.25, "site_moments_μB": {"Mn": 4.27, "U": 2.29, "Te1": -0.06, "Te2": -0.05, "Te4": -0.06}, "with_spin_orbit": {"sizes_of_spin_moments_μB": {"Mn": 4.27, "U": 2.13}, "net_spin_moment_μB_per_formula_unit": 6.9}, "without_it_on_the_same_k_points": {"sizes_of_spin_moments_μB": {"Mn": 4.27, "U": 2.29}, "net_spin_moment_μB_per_formula_unit": 7.0}, "list_of_orders": [{"order": "parallel spins", "energy_meV_per_magnetic_atom": 0}, {"order": "spins opposed in none of the Mn–U pairs at 3.82 Å, none at 7.20 Å and all of the Mn–Mn pairs at 7.44 Å", "energy_meV_per_magnetic_atom": 2.5}, {"order": "spins opposed in none of the Mn–U pairs at 3.82 Å, all at 7.20 Å and all of the Mn–Mn pairs at 7.44 Å", "energy_meV_per_magnetic_atom": 3.4}, {"order": "spins opposed in all of the Mn–U pairs at 3.82 Å, none at 7.20 Å and all of the Mn–Mn pairs at 7.44 Å", "energy_meV_per_magnetic_atom": 40}, {"order": "Mn opposed to U (spins opposed in all of the Mn–U pairs at 3.82 Å, all at 7.20 Å and none of the Mn–Mn pairs at 7.44 Å)", "energy_meV_per_magnetic_atom": 47}]}, "structure": {"cell": {"a": 4.617, "b": 19.711, "c": 14.103}, "sites": [["Ba", "4a", 0, 0.1164, 0], ["Ba", "4a", 0, 0.1217, 0.3664], ["Mn", "4a", 0, 0.4398, 0.2597], ["U", "4a", 0, 0.2004, 0.6703], ["Te", "4a", 0, 0.046, 0.6569], ["Te", "4a", 0, 0.2967, 0.0251], ["Te", "4a", 0, 0.3062, 0.3221], ["Te", "4a", 0, 0.3529, 0.6822], ["Te", "4a", 0, 0.5016, 0.4262]], "relaxed_in": "r²SCAN+rVV10", "starting_structure": "a calculated one from the Alexandria database"}, "ground_state": {"method": "r²SCAN+rVV10", "program": "dft", "energy_above_hull_meV_per_atom": 9}, "notes_on_the_results": {"notes": ["By their coarse meshes of k-points, the list's energies can be several meV off.", "This is the lowest state found from 15 collinear starts. The list's distances and energies, per Mn or U atom, are from rougher runs with fewer k-points, on the structure relaxed from parallel spins. With the two compared states relaxed and with the full k-points, the best other state lies 2.5 meV per Mn or U atom higher. The list leaves out further states, from +12.1 up.", "Calculated moments can open a gap as narrow as this crystal's in one that is really a metal, as r²SCAN's do in TaSe₂, though a real gap may also be wider."]}}